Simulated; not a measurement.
{"reaction": "[Au(C₂H₃N₃)(H₂O)]⁺ ⇌ [Au(C₂H₃N₃)(OH)] + H⁺", "what": "Loss of a proton from Au(I) with 1 × 1,2,4-triazole, at a net charge of +1", "ligand": {"name": "1,2,4-triazole", "as_a_neutral_molecule": "C₂H₃N₃", "SMILES_without_its_movable_protons,_and_with_its_donors_numbered": "c1[n:3]c[n-:1][n:2]1"}, "about": "An equilibrium in water at 25 °C and infinite dilution, of the sort that decides what wet etches, cleans and polishes dissolve and keep in solution. A complex here has one central atom, and is given in its lowest form found, with whatever number of bound waters that has. Ions and ligands are crossed to fill series, so many of these species would really precipitate, polymerise or react further, or form too slowly to be seen, and none of that is considered.", "series": ["Loss of a proton from M(I) with 1 × 1,2,4-triazole, at a net charge of +1", "Loss of a proton from Au(I) with 1 × L, at a net charge of +1", "Loss of a proton from Au(I) with n × 1,2,4-triazole, at a net charge of +1", "Loss of a proton from Au(I) with 1 × 1,2,4-triazole, at a net charge of q"], "method": {"solvent": "There are two models of the water, both inside a continuum. The fuller one gives each solute 12 explicit outer waters, beyond any that are bound to its centre. The other has no outer waters. The continuum has no hydrogen bonds, and hydrates small or highly charged ions too weakly, so without outer waters a reaction that neutralises charge is often too favourable by many powers of ten.", "structures": "The learned potential OrbMol-v2, with a cheap continuum and corrections from DFT, searched the number of bound waters, the donors, the protons' places, the shape and the conformation. The lowest forms were then relaxed in B3LYP-D4 by PySCF, in C-PCM water with SMD's radii, with def2-SVP on H to F, def2-TZVP on heavier atoms (less the main groups' f functions), and diffuse functions on N, chalcogens and halogens. They were ranked by their free energy in ωB97M-V, the main method, less 8 kJ/mol for each bound water, which is our estimate of its gain from outer waters. The lowest was given outer waters, as were any close second and any likely form with one or two more bound waters, which may last only among outer ones. The lowest of those was then taken, by that method and the potential's vibrations, or by DFT's own where those were in doubt. It's used in every method. The model with no outer waters uses the form from which that cluster was begun, which needn't be its own lowest. Except under its clusters, a species is described below as it is with no outer waters.", "outer_waters": "The learned potential searched about 250 arrangements of the outer waters on that form, and B3LYP-D4 relaxed the whole of the likeliest cluster in which the solute keeps its protons and ligands. Its vibrations are from one-sided differences of DFT's forces, less the potential's estimate of their anharmonic error. A solute X has the chemical potential of X(H₂O)₁₂, less that of (H₂O)₁₂ at a twelfth of the liquid's concentration. One minimum so stands for the liquid's many arrangements. Bound waters may come off as it relaxes, which leaves more than 12 outer ones, and those further ones are subtracted at water's own chemical potential. The solute's conformation isn't searched again among the waters, so it may keep an inner hydrogen bond that they would really open. A free ligand, or an ion with only water's ligands, usually has the mean of two or three independent searches. Any CCSD(T) value with outer waters is ωB97M-V's, plus what CCSD(T) changes in the reaction without them, in which each proton is for this counted as H₃O⁺ less H₂O. There is none if a species has another form among the waters.", "free_energies": "All methods share the terms for nuclear motion: a rigid rotor with B3LYP-D4's unscaled harmonic vibrations, from differences of its forces, with Grimme's free-rotor entropy for modes under about 100 cm⁻¹. Small imaginary wavenumbers, which waters' nearly free turns often give, count as real. The terms include the spin's multiplicity and the symmetry number, which for a complex and its clusters is that of its donors on the nearest ideal polyhedron, halved if it's chiral and its ligand isn't. A linear complex has the whole molecule's, if that is larger. Other forms, conformers and orbital degeneracy aren't counted. Solutes are at 1 mol/L, and water is the pure liquid.", "energies": "Final energies are single points by PySCF, in the def2-TZVPD basis with density fitting, in SMD's continuum of water at 25 °C, with SMD18's radii for Br and I and at least 2 Å for each metal. Elements past Kr have def2's scalar-relativistic core potentials, and there is no other relativity, no spin–orbit coupling and no counterpoise correction. The second continuum is C-PCM, with 1.2 times the van der Waals radii (1.32 Å for H, and at least 2.4 Å for metals) and no surface tensions. The values in a vacuum are on the same structures. There most ions with two or more negative charges don't bind their last electrons, which only the basis holds in. CCSD(T) is a composite estimate of its basis limit in a vacuum, with ωB97M-V's solvation energy added: Hartree–Fock in quadruple zeta, MP2's correlation extrapolated from triple and quadruple zeta (both by PySCF), and Psi4's DLPNO-CCSD(T) less its local MP2 in triple zeta, with its normal cut-offs, but for a tight one on pairs and looser ones on triples. The bases are jun-cc-pV(n+d)Z for H, B to F and Al to Cl, cc-pwCVnZ for the d block, and aug-cc-pwCVnZ less its highest diffuse shell for the heavier p block, with core potentials from Cu on. The d block's outer cores and the heavier p block's d shells are correlated, and other cores are frozen. On 14 small reactions of ours, the local approximation was 0.014 eV (0.6% of their mean size) from canonical CCSD(T) on average, and at most 0.04 eV (3%), and bound every complex a little too weakly.", "water": "With outer waters, a water molecule's chemical potential is the step from (H₂O)₁₂ to (H₂O)₁₃, by the means of about 16 searches of each. Without them, it's that of one molecule in the continuum, at 55.34 mol/L.", "protons": "With outer waters, the proton's chemical potential is calculated, as the step from (H₂O)₁₂ to H⁺(H₂O)₁₂. Without them it isn't calculated: its hydration free energy is −1112.5 kJ/mol, which Tissandier and colleagues derived from measurements (as given by Kelly, Cramer and Truhlar, J. Phys. Chem. B 111, 408).", "properties": "Charges, spins and Wiberg's bond orders are of ωB97M-V's orbitals in SMD, in intrinsic atomic orbitals that are built on the free atoms' Hartree–Fock orbitals. The frontier levels are that calculation's too, where the lowest empty one is often a diffuse state, and the dipole is about the centre of mass.", "tests": "Of 464 species that were searched again with twice the starts, 13 came out over 14 kJ/mol lower with outer waters, which is 2.5 powers of ten in a constant, and 13 as much higher. The largest fall was 25 kJ/mol. Of 925 searches of outer waters on ions that had several, 1 ended over 25 kJ/mol above their middle one, or the lower of two. Such a stray is left out, but wouldn't be noticed in a complex with a ligand, which nearly always has only one. In 189 reactions with no outer waters, ωB97M-V/def2-QZVPPD was 2.9 kJ/mol from the main method on average (4.2% of their free energies' mean size). In 189 reactions with no outer waters, ωB97M-V by Psi4 was 0.9 kJ/mol from the main method on average (1.3% of their free energies' mean size).", "runs": "The runs below include those on rival forms, whose warnings needn't apply to the forms that are used."}, "results": [{"model": "with 12 outer waters", "equation": "[Au(C₂H₃N₃)(H₂O)]⁺ ⇌ [Au(C₂H₃N₃)(OH)] + H⁺", "known_error": "Against 183 pKa values of complexes and oxoacids that were measured, or follow from measured constants, ωB97M-V's values with 12 outer waters were 1.6 powers of ten off on average (26% of their mean size), with a mean error of −0.3. The other methods' average misses were: PBE0-D3(BJ) 2.2, r²SCAN-D4 2.6, CCSD(T) 2.1 (on 81). Between like-charged cases that differ only in the ion or the ligand, the 1548 changes were off by 55% of their measured mean size, and 90% of the 1221 of a power of ten or more had the right sign. Within one oxidation state, the 563 changes were off by 80% of their measured mean size, and 85% of the 362 of a power of ten or more had the right sign. The check of ωB97M-V, whose marks were 2 powers of ten, 50% and 85%, was missed. For the 50 with this case's charges, the mean error was −0.1, with a standard deviation of 2.5. Too few have this ion or this ligand to give an error for those.", "scatter": "Independent searches of one solute's outer waters scatter by about 6 kJ/mol, which here is a standard deviation of about 1.4 in the value.", "pKa": {"ωB97M-V": 5.0, "PBE0-D3(BJ)": 3.7, "r²SCAN-D4": 2.8, "CCSD(T)": 3.8}, "agreement": "The 4 methods agree in sign, and span 2.2, or 44% of ωB97M-V's value. They share the structures and the model of the water, whose errors aren't in that spread."}, {"model": "with no outer waters", "equation": "[Au(C₂H₃N₃)(H₂O)]⁺ ⇌ [Au(C₂H₃N₃)(OH)] + H⁺", "known_error": "Against 184 pKa values of complexes and oxoacids that were measured, or follow from measured constants, ωB97M-V's values with no outer waters were 3.7 powers of ten off on average (61% of their mean size), with a mean error of −1.6. The other methods' average misses were: PBE0-D3(BJ) 3.7, r²SCAN-D4 3.6, LC-ωPBE-D3(BJ) 3.8, CCSD(T) 4.3 (on 98). Between like-charged cases that differ only in the ion or the ligand, the 1583 changes were off by 91% of their measured mean size, and 87% of the 1256 of a power of ten or more had the right sign. Within one oxidation state, the 564 changes were off by 118% of their measured mean size, and 85% of the 363 of a power of ten or more had the right sign. The check of ωB97M-V, whose marks were 2 powers of ten, 50% and 85%, was missed. For the 50 with this case's charges, the mean error was −2.6, with a standard deviation of 3.1. Too few have this ion or this ligand to give an error for those.", "pKa": {"ωB97M-V": 3.5, "PBE0-D3(BJ)": 5.0, "r²SCAN-D4": 2.8, "LC-ωPBE-D3(BJ)": 6.2, "CCSD(T)": 4.0}, "agreement": "The 5 methods agree in sign, and span 3.4, or 97% of ωB97M-V's value. They share the structures and the model of the water, whose errors aren't in that spread.", "in_another_continuum": {"ωB97M-V in C-PCM": 2.2}}], "free_energy's_parts_kJ_per_mol": {"ωB97M-V energy in a vacuum": 1033.8, "ωB97M-V SMD solvation": 151.0, "the protons' cited hydration": -1112.5, "B3LYP-D4 nuclear motion, with spin and symmetry": -52.2, "total with no outer waters": 20.1, "ωB97M-V change to the model with outer waters": 8.7, "total with 12 outer waters": 28.8}, "species": [{"species": "[Au(C₂H₃N₃)(H₂O)]⁺", "spin": "singlet", "coordination_number": 2, "shape": "linear", "opposite_each_other": ["H₂O and ring N (like atom 3) of C₂H₃N₃"], "bonds_to_the_centre": [{"donor": "ring N (like atom 3) of C₂H₃N₃", "B3LYP-D4_lengths_Å": [2.012], "ωB97M-V_bond_orders": [0.45]}, {"donor": "H₂O", "B3LYP-D4_lengths_Å": [2.084], "ωB97M-V_bond_orders": [0.28]}], "ωB97M-V_charges_e": {"Au": 0.55, "C₂H₃N₃": 0.27, "H₂O": 0.18}, "the_ligands'_movable_protons_are_on": {"ring N (like atom 1)": 1}, "most_positive_proton": {"on": "O", "ωB97M-V_charge_e": 0.454, "B3LYP-D4_bond_length_Å": 0.975}, "ωB97M-V_levels_eV": {"highest filled": -10.183, "lowest empty": 0.635}, "ωB97M-V_dipole_D": 5.3, "ωB97M-V_SMD_solvation_energy_kJ_per_mol": -269.9, "CCSD_T1_diagnostic": 0.0136, "B3LYP-D4_zero_point_energy_kJ_per_mol": 229.2, "symmetry_number": 1, "searched": {"relaxations by the learned potential": 176, "constitutions ranked by DFT": 13, "forms that DFT began to relax": 9}, "other_forms": [{"form": "[Au(C₂H₃N₃)(H₂O)]⁺", "spin": "singlet", "shape": "linear", "donors": {"ring N (like atom 1) of C₂H₃N₃": 1, "H₂O": 1}, "the_ligands'_movable_protons_are_on": {"ring N (like atom 3)": 1}, "free_energy_above_it_with_no_outer_waters_kJ_per_mol": {"ωB97M-V": 3.0, "PBE0-D3(BJ)": 3.3, "r²SCAN-D4": 1.7, "LC-ωPBE-D3(BJ)": 3.8}}], "B3LYP-D4_harmonic_wavenumbers_cm⁻¹": "68i 77 96 202 236 266 434 564 645 664 699 736 898 904 978 1033 1080 1166 1200 1294 1330 1431 1527 1580 1585 3287 3294 3573 3706 3774", "B3LYP-D4_atoms_Å": "Au 0.000 0.000 0.000; C 0.981 -2.875 0.232; N 0.040 -1.932 0.558; C -0.847 -2.576 1.325; N -0.438 -3.836 1.439; N 0.710 -4.047 0.760; H 1.850 -2.671 -0.390; H -1.744 -2.163 1.783; O 0.013 1.997 -0.597; H -0.237 2.611 0.117; H -0.890 -4.591 1.959; H -0.601 2.178 -1.332", "forms_compared_with_outer_waters": {"about": "Each is from its own search, and as DFT left it. Their free energies are by ωB97M-V and the learned potential's vibrations, and are unsure by about 10 kJ/mol. ", "forms": [{"form": "[Au(C₂H₃N₃)(H₂O)]⁺", "spin": "singlet", "shape": "linear", "donors": {"ring N (like atom 3) of C₂H₃N₃": 1, "H₂O": 1}, "the_ligands'_movable_protons_are_on": {"ring N (like atom 1)": 1}, "free_energy_kJ_per_mol": 0}, {"form": "[Au(C₂H₃N₃)(H₂O)]⁺", "spin": "singlet", "shape": "linear", "donors": {"ring N (like atom 1) of C₂H₃N₃": 1, "H₂O": 1}, "the_ligands'_movable_protons_are_on": {"ring N (like atom 3)": 1}, "free_energy_kJ_per_mol": 4}]}, "its_clusters_with_outer_waters": [{"hydrogen_bonds_given_to_the_outer_waters": 3, "hydrogen_bonds_taken_from_them": 1, "ωB97M-V_charge_on_them_e": 0.24, "B3LYP-D4_bonds_to_the_centre_Å": {"ring N (like atom 3) of C₂H₃N₃": [2.015], "H₂O": [2.056]}, "ωB97M-V_chemical_potential_less_that_with_no_outer_waters_kJ_per_mol": 2.5}], "the_first_cluster's_B3LYP-D4_atoms_Å": "Au 0.000 0.000 0.000; C -0.220 -3.033 0.228; N 0.208 -1.852 0.766; C 0.806 -2.194 1.918; N 0.735 -3.512 2.050; N 0.090 -4.056 0.995; H -0.752 -3.114 -0.717; H 1.275 -1.519 2.630; O -0.212 1.880 -0.807; H 0.678 2.354 -0.807; H 1.101 -4.126 2.844; H -0.848 2.430 -0.251; O 4.124 -6.153 3.583; H 4.587 -5.800 2.808; H 3.796 -7.041 3.303; O 0.387 -7.544 3.620; H 0.071 -7.363 2.705; H 1.235 -8.018 3.482; O 0.507 -9.750 -1.370; H 1.163 -9.236 -0.843; H 0.845 -9.734 -2.279; O 2.076 -8.160 0.298; H 1.292 -7.594 0.538; H 2.672 -7.580 -0.200; O 2.938 -8.537 2.865; H 2.716 -8.491 1.901; H 3.344 -9.406 3.006; O 2.182 2.969 -0.802; H 2.223 3.804 -0.312; H 2.703 2.323 -0.262; O -1.936 3.178 0.693; H -1.610 4.033 1.014; H -1.996 2.601 1.495; O 3.508 1.007 0.599; H 3.790 1.270 1.489; H 2.844 0.314 0.748; O 1.602 -5.090 4.033; H 1.097 -5.938 3.957; H 2.537 -5.366 3.877; O -2.080 1.384 2.773; H -1.671 1.683 3.601; H -1.524 0.641 2.484; O -1.704 -8.173 -0.879; H -0.956 -8.757 -1.158; H -1.935 -7.663 -1.670; O -0.179 -6.861 1.002; H -0.816 -7.212 0.334; H -0.157 -5.878 0.912"}, {"species": "[Au(C₂H₃N₃)(OH)]", "spin": "singlet", "coordination_number": 2, "shape": "linear", "opposite_each_other": ["OH and ring N (like atom 1) of C₂H₃N₃"], "bonds_to_the_centre": [{"donor": "ring N (like atom 1) of C₂H₃N₃", "B3LYP-D4_lengths_Å": [2.027], "ωB97M-V_bond_orders": [0.39]}, {"donor": "OH", "B3LYP-D4_lengths_Å": [2.008], "ωB97M-V_bond_orders": [0.43]}], "ωB97M-V_charges_e": {"Au": 0.47, "C₂H₃N₃": 0.23, "OH": -0.7}, "the_ligands'_movable_protons_are_on": {"ring N (like atom 3)": 1}, "most_positive_proton": {"on": "N", "ωB97M-V_charge_e": 0.392, "B3LYP-D4_bond_length_Å": 1.021}, "ωB97M-V_levels_eV": {"highest filled": -9.507, "lowest empty": 1.092}, "ωB97M-V_dipole_D": 16.19, "ωB97M-V_SMD_solvation_energy_kJ_per_mol": -118.9, "CCSD_T1_diagnostic": 0.0146, "B3LYP-D4_zero_point_energy_kJ_per_mol": 194.7, "symmetry_number": 1, "searched": {"relaxations by the learned potential": 352, "constitutions ranked by DFT": 18, "forms that DFT began to relax": 11}, "other_forms": [{"form": "[Au(C₂H₃N₃)(OH)]", "spin": "singlet", "shape": "linear", "donors": {"ring N (like atom 3) of C₂H₃N₃": 1, "OH": 1}, "the_ligands'_movable_protons_are_on": {"ring N (like atom 1)": 1}, "free_energy_above_it_with_no_outer_waters_kJ_per_mol": {"ωB97M-V": -3.1, "PBE0-D3(BJ)": -3.5, "r²SCAN-D4": -2.0, "LC-ωPBE-D3(BJ)": -3.9}}, {"form": "[Au(C₂H₂N₃)(H₂O)]", "spin": "singlet", "shape": "linear", "donors": {"ring N (like atom 1) of C₂H₂N₃": 1, "H₂O": 1}, "free_energy_above_it_with_no_outer_waters_kJ_per_mol": {"ωB97M-V": 3.9, "PBE0-D3(BJ)": 9.1, "r²SCAN-D4": 12.2, "LC-ωPBE-D3(BJ)": 10.7}}], "B3LYP-D4_harmonic_wavenumbers_cm⁻¹": "65 91 109 218 253 261 533 623 685 693 837 873 898 973 989 1086 1119 1160 1230 1346 1446 1544 1569 3286 3298 3578 3787", "B3LYP-D4_atoms_Å": "Au 0.000 0.000 0.000; C 0.498 -1.649 -2.491; N 1.308 -2.634 -2.928; C 2.135 -2.942 -1.891; N 1.861 -2.189 -0.854; N 0.826 -1.375 -1.240; H -0.285 -1.170 -3.074; H 2.908 -3.707 -1.938; O -0.763 1.404 1.216; H 1.297 -3.060 -3.855; H -1.532 1.017 1.661", "forms_compared_with_outer_waters": {"about": "Each is from its own search, and as DFT left it. Their free energies are by ωB97M-V and the learned potential's vibrations, and are unsure by about 10 kJ/mol. ", "forms": [{"form": "[Au(C₂H₃N₃)(OH)]", "spin": "singlet", "shape": "linear", "donors": {"ring N (like atom 1) of C₂H₃N₃": 1, "OH": 1}, "the_ligands'_movable_protons_are_on": {"ring N (like atom 3)": 1}, "free_energy_kJ_per_mol": 0}, {"form": "[Au(C₂H₃N₃)(OH)]", "spin": "singlet", "shape": "linear", "donors": {"ring N (like atom 3) of C₂H₃N₃": 1, "OH": 1}, "the_ligands'_movable_protons_are_on": {"ring N (like atom 1)": 1}, "free_energy_kJ_per_mol": 6}]}, "its_clusters_with_outer_waters": [{"hydrogen_bonds_given_to_the_outer_waters": 2, "hydrogen_bonds_taken_from_them": 3, "ωB97M-V_charge_on_them_e": -0.15, "B3LYP-D4_bonds_to_the_centre_Å": {"ring N (like atom 1) of C₂H₃N₃": [2.022], "OH": [2.02]}, "ωB97M-V_chemical_potential_less_that_with_no_outer_waters_kJ_per_mol": 4.1}], "the_first_cluster's_B3LYP-D4_atoms_Å": "Au 0.000 0.000 0.000; C 0.243 -2.307 -1.922; N 0.868 -2.652 -3.063; C 1.637 -1.590 -3.412; N 1.502 -0.625 -2.531; N 0.618 -1.082 -1.592; H -0.456 -2.935 -1.372; H 2.270 -1.554 -4.297; O -0.690 1.073 1.567; H 0.731 -3.566 -3.558; H -0.095 0.898 2.330; O 3.177 0.642 1.656; H 2.956 1.445 1.115; H 2.909 -0.104 1.098; O -2.258 -5.106 -2.846; H -2.278 -4.632 -1.975; H -2.936 -4.673 -3.386; O -2.257 -3.865 -0.403; H -2.667 -2.962 -0.383; H -2.752 -4.385 0.247; O 2.469 1.992 -2.406; H 1.861 2.521 -2.944; H 2.125 1.063 -2.470; O 0.040 3.576 1.034; H -0.305 2.653 1.222; H -0.521 3.918 0.322; O 1.236 0.714 3.610; H 1.976 0.653 2.954; H 1.214 -0.152 4.044; O -3.323 -1.350 -0.456; H -2.732 -0.861 -1.051; H -3.258 -0.862 0.406; O 0.183 -5.129 -3.999; H 0.094 -5.330 -4.943; H -0.739 -5.146 -3.621; O -3.087 -0.019 1.923; H -2.197 0.438 1.838; H -3.734 0.694 2.031; O 2.552 2.859 0.191; H 2.482 2.560 -0.751; H 1.642 3.151 0.451; O 4.436 4.831 0.514; H 4.068 5.639 0.127; H 3.736 4.147 0.379; O 2.004 -6.587 -2.490; H 1.334 -6.130 -3.048; H 1.724 -7.514 -2.480"}], "run_times": ["a search by a learned potential (OrbMol-v2, with a cheap continuum), with single points and forces by B3LYP-D4 in C-PCM water in PySCF, 2 runs (15 to 17 atoms): 216 to 231 s each on 8 vCPUs (AMD EPYC).", "relaxation of the likeliest forms by B3LYP-D4 in C-PCM water, in PySCF, 2 runs (14 to 15 atoms): 150 to 396 s each on 8 vCPUs (Intel Xeon).", "a search by a learned potential (OrbMol-v2, with a cheap continuum), with single points by B3LYP-D4 in C-PCM water in PySCF, 2 runs (3 to 14 atoms): 18 to 141 s each on 8 vCPUs (AMD EPYC).", "relaxation of the likeliest forms by B3LYP-D4 in C-PCM water, in PySCF, 2 runs (3 to 11 atoms): 17 to 229 s each on 4 vCPUs (AMD EPYC).", "vibrations by B3LYP-D4 in C-PCM water, in PySCF, 6 runs (3 to 12 atoms): 5 to 505 s each on 4 vCPUs (AMD EPYC, Intel Xeon).", "def2-TZVPD single points in PySCF, in four functionals in SMD water, and in ωB97M-V also in C-PCM and a vacuum, 8 runs (3 to 12 atoms): 11 to 453 s each on 4 vCPUs (AMD EPYC).", "a search for forms with more bound waters by a learned potential (OrbMol-v2, with a cheap continuum), with single points by B3LYP-D4 in C-PCM water in PySCF, 2 runs (14 to 15 atoms): 32 to 34 s each on 8 vCPUs (AMD EPYC, Intel Xeon).", "a search of outer waters by a learned potential (OrbMol-v2, with a cheap continuum), 4 runs (47 to 48 atoms): 448 to 921 s each on 32 vCPUs (AMD EPYC, Intel Xeon).", "relaxation with outer waters by B3LYP-D4 in C-PCM water, in PySCF, 4 runs (47 to 48 atoms): 617 to 1,281 s each on 16 vCPUs (AMD EPYC).", "def2-TZVPD single points in PySCF, in three functionals in SMD water, 4 runs (47 to 48 atoms): 718 to 1,034 s each on 16 vCPUs (AMD EPYC, Intel Xeon).", "vibrations with outer waters by B3LYP-D4 in C-PCM water, in PySCF, 4 runs (47 to 48 atoms): 1,165 to 1,652 s each on 32 vCPUs (AMD EPYC)."]}